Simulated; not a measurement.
{"subject": "A step of wet etching: the Si–O bond of Si(OH)₂–O in the ring Si(OH)₂O(Si(OH)₂O)₂, attacked in water by water, helped by H₃PO₄, with 3 further water molecules", "context": "The cluster is a free molecule that stands for one site of strained SiO₂, with no lattice to hold it. The etchant is met in hot phosphoric acid. Clusters and etchants are crossed systematically, so this needn't be a workable etch, and one step's rate isn't a film's etch rate.", "cluster_smiles": "O[Si]1(O)O[Si](O)(O)[O:2][Si:1](O)(O)O1", "etchant_smiles": "[OH2:3].OP(O)(O)=O", "numbered_atoms": "1 is the centre, 2 leaves it, and 3 or an atom like it attacks. Protons on N, O, S and halogens are free to move, so the names are of the starting forms.", "total_charge": 0, "method": {"search": "A learned potential (OrbMol-v2), with a correction for the solvent that we fitted to DFT, searched at random for the complexes, intermediates and saddles, with protons passing directly or by way of the other molecules. It kept only paths on which the named etchant breaks the named bond, though a water may bind the centre too, and which leave the cluster's other bonds whole. So an attack by another of the molecules, on another bond or on a capping group may be faster. Most of that search ran on a quicker network that we taught to copy the potential, which then refined the lowest. All structures are closed shells, so no path by way of radicals, or of the solid's own electrons and holes, was searched.", "structures_and_vibrations": "B3LYP-D4 in PySCF, in a C-PCM continuum of water with SMD's radii (but at least 2 Å for metals), then converged the lowest candidates, followed each saddle downhill to both its ends by relaxations in short steps, and gave the vibrations, by differences of its forces. Its basis is def2-SVP on H to F, and def2-TZVP on heavier atoms without the main groups' f functions, with diffuse functions on N, chalcogens and halogens. Every structure, vibration and energy here is from DFT or beyond. ", "energies": "Final energies are single points by PySCF, in the def2-TZVPD basis with density fitting, in SMD's continuum of water at 25 °C, with SMD18's radii for Br and I and at least 2 Å for each metal. Elements past Kr have def2's scalar-relativistic core potentials, and there is no other relativity, no spin–orbit coupling and no counterpoise correction. The second continuum is C-PCM, with 1.2 times the van der Waals radii (1.32 Å for H, and at least 2.4 Å for metals) and no surface tensions. The values in a vacuum are on the same structures. There most ions with two or more negative charges don't bind their last electrons, which only the basis holds in. CCSD(T) is a composite estimate of its basis limit in a vacuum, with ωB97M-V's solvation energy added: Hartree–Fock in quadruple zeta, MP2's correlation extrapolated from triple and quadruple zeta (both by PySCF), and Psi4's DLPNO-CCSD(T) less its local MP2 in triple zeta, with its normal cut-offs, but for a tight one on pairs and looser ones on triples. The bases are jun-cc-pV(n+d)Z for H, B to F and Al to Cl, cc-pwCVnZ for the d block, and aug-cc-pwCVnZ less its highest diffuse shell for the heavier p block, with core potentials from Cu on. The d block's outer cores and the heavier p block's d shells are correlated, and other cores are frozen. On 14 small reactions of ours, the local approximation was 0.014 eV (0.6% of their mean size) from canonical CCSD(T) on average, and at most 0.04 eV (3%), and bound every complex a little too weakly.", "charges_and_bond_orders": "Charges, Wiberg's bond orders (both in intrinsic atomic orbitals) and frontier levels are ωB97M-V's in SMD. Atoms are numbered by their lines in that point's own structure, and angles are in degrees.", "free_energies": "A free energy adds to each method's energy the zero-point and thermal terms of a rigid rotor and harmonic oscillator, with Grimme's free-rotor entropy for soft modes, at 1 mol/L. Each state is the lowest arrangement that was found for it, with no symmetry number or entropy of conformers, so values are for one bond. Changes of conformer and of hydrogen bonds, the moves of protons away from an intermediate's centre or within the reactants' and products' complexes, and a metal's uptake of water are all taken to be fast.", "barriers_and_rates": "The barrier is the largest rise in free energy along the path, from the separate reactants, their complex, or any intermediate that is reached before that rise's top. B3LYP-D4, with estimated thermal terms, judges which minima off the path are so reached. But where such a minimum seemed deep enough to raise the barrier, and its way in lay within about 30 kJ/mol of that top, ωB97M-V at 25 °C settles it for all methods. Every method's barrier is along the path that is lowest by ωB97M-V, which needn't be its own lowest. Rates are Eyring's, with no tunnelling or recrossing. The continuum is that of pure water at 25 °C at every temperature, which is a rough stand-in for a hot or concentrated bath, and its own entropy is counted in the energy. Bringing molecules together costs a gas's entropy here, so a barrier from the separate reactants probably grows too fast with temperature, by roughly 15 kJ/mol in 100 K, and these rates give no reliable activation energy."}, "known_errors": "These calculations missed their check against measurements, in every method. On 31 measured rates of molecules in water, ωB97M-V's barriers are 13 kJ/mol (17%) off on average, which is over a hundredfold in rate. It orders 49 of 53 clearly different pairs of molecules' rates rightly, but its differences are about as far off as the measured ones are large. Against 19 etch rates of Si, Ge and their compounds, each taken as one site's barrier, it's 27 kJ/mol (30%) off, and orders only 16 of 21 clear pairs rightly, so it doesn't predict selectivities. Its 22 activation energies are 30 kJ/mol (51%) too low on average. No molecule tested an oxidation, fluoride's attack on Si, or any bond of Si or Ge but Si–O, and nothing tested HfO₂, ZrO₂, a low-k film or any III–V compound but AlN. For Si–O bonds, ωB97M-V's barriers are 13 kJ/mol (19%) too high on average for four methylsiloxanes with H₃O⁺ and OH⁻, but 30 (30%) too low against six etch rates of silica. Water's own path also runs in such a bath, so a barrier above water's doesn't mean that this etchant slows the step. In our own tests, three new searches in place of the one, with an earlier and less thorough way of following them up, moved 102 barriers by 4 kJ/mol (6%) on average, 13 of them by over 10, and by at most 26. Converging and vibrating the structures again in a triple-zeta basis on every atom moved 21 smaller cases' barriers by 1.2 kJ/mol (1.4%) on average, and by at most 4. The forces leave out the grid's response. Adding it, on a finer grid, moved 34 structures' free energies by 0.3 kJ/mol on average (0.4% of a typical barrier), and by at most 3.", "separate_reactants": {"about": "The zero of every level is the cluster alone at 1 mol/L, and the etchant together with its waters at 1 mol/L, each in the continuum.", "cluster": {"centre": "Si9", "centre's_charge": 1.97, "centre's_neighbours": [{"atoms": "Si9–O8", "group": "O(Si), which leaves", "length_ang": 1.641, "bond_order": 0.7, "charge": -1.02, "hydrogen_bonds_accepted": 0}, {"atoms": "Si9–O10", "group": "OH", "length_ang": 1.623, "bond_order": 0.78, "charge": -0.9, "hydrogen_bonds_accepted": 0, "angle_from_the_leaving_atom": 112}, {"atoms": "Si9–O11", "group": "OH", "length_ang": 1.623, "bond_order": 0.77, "charge": -0.9, "hydrogen_bonds_accepted": 0, "angle_from_the_leaving_atom": 112}, {"atoms": "Si9–O12", "group": "O(Si)", "length_ang": 1.641, "bond_order": 0.7, "charge": -1.03, "hydrogen_bonds_accepted": 0, "angle_from_the_leaving_atom": 105}], "highest_filled_eV": -11.566, "lowest_empty_eV": 0.391}, "etchant_with_its_waters": {"molecules": "H₃PO₄ + 4 H₂O", "highest_filled_eV": -11.133}}, "mechanism": "associative: the centre takes a new group, and the bond breaks afterwards", "lowest_path_found": [{"point": "the reactants' complex", "molecules": "Si₃H₆O₉ + H₃PO₄ + 4 H₂O", "free_energy_at_25_C_kJ_per_mol": {"ωB97M-V": 5.9, "PBE0-D3(BJ)": -6.0, "r²SCAN-D4": -7.3, "LC-ωPBE-D3(BJ)": 4.2, "ωB97M-V in C-PCM": 4.5}, "energy_without_thermal_terms_by_ωB97M-V_kJ_per_mol": -74.4, "centre": "Si9", "centre's_charge": 1.96, "centre's_neighbours": [{"atoms": "Si9–O8", "group": "O(Si), which leaves", "length_ang": 1.637, "bond_order": 0.71, "charge": -1.02, "hydrogen_bonds_accepted": 0}, {"atoms": "Si9–O10", "group": "OH", "length_ang": 1.623, "bond_order": 0.78, "charge": -0.9, "hydrogen_bonds_accepted": 0, "angle_from_the_leaving_atom": 113}, {"atoms": "Si9–O11", "group": "OH", "length_ang": 1.629, "bond_order": 0.74, "charge": -0.88, "hydrogen_bonds_accepted": 1, "angle_from_the_leaving_atom": 108}, {"atoms": "Si9–O12", "group": "O(Si)", "length_ang": 1.64, "bond_order": 0.7, "charge": -1.02, "hydrogen_bonds_accepted": 0, "angle_from_the_leaving_atom": 106}]}, {"point": "saddle 1", "what": "Between the two ends of its descents, Si9–O20 forms.", "unstable_mode_per_cm": "107i", "that_mode_mostly_changes": ["Si9–O20"], "free_energy_at_25_C_kJ_per_mol": {"ωB97M-V": 36.1, "PBE0-D3(BJ)": 34.7, "r²SCAN-D4": 30.4, "LC-ωPBE-D3(BJ)": 37.3, "ωB97M-V in C-PCM": 36.3}, "energy_without_thermal_terms_by_ωB97M-V_kJ_per_mol": -46.4, "centre": "Si9", "centre's_charge": 1.91, "centre's_neighbours": [{"atoms": "Si9–O8", "group": "O(Si), which leaves", "length_ang": 1.68, "bond_order": 0.64, "charge": -1.03, "hydrogen_bonds_accepted": 0}, {"atoms": "Si9–O10", "group": "OH", "length_ang": 1.663, "bond_order": 0.69, "charge": -0.85, "hydrogen_bonds_accepted": 1, "angle_from_the_leaving_atom": 96}, {"atoms": "Si9–O11", "group": "OH", "length_ang": 1.638, "bond_order": 0.76, "charge": -0.9, "hydrogen_bonds_accepted": 0, "angle_from_the_leaving_atom": 102}, {"atoms": "Si9–O12", "group": "O(Si)", "length_ang": 1.643, "bond_order": 0.69, "charge": -1.02, "hydrogen_bonds_accepted": 0, "angle_from_the_leaving_atom": 101}, {"atoms": "Si9–O20", "group": "OH₂", "length_ang": 2.283, "bond_order": 0.21, "charge": -0.73, "hydrogen_bonds_accepted": 0, "angle_from_the_leaving_atom": 179}]}, {"point": "intermediate 1", "what": "an adduct", "molecules": "Si₃H₈O₁₀ + H₃PO₄ + 3 H₂O", "free_energy_at_25_C_kJ_per_mol": {"ωB97M-V": 35.6, "PBE0-D3(BJ)": 32.9, "r²SCAN-D4": 28.4, "LC-ωPBE-D3(BJ)": 34.9, "ωB97M-V in C-PCM": 38.0}, "energy_without_thermal_terms_by_ωB97M-V_kJ_per_mol": -49.5, "centre": "Si9", "centre's_charge": 1.9, "centre's_neighbours": [{"atoms": "Si9–O8", "group": "O(Si), which leaves", "length_ang": 1.708, "bond_order": 0.6, "charge": -1.03, "hydrogen_bonds_accepted": 0}, {"atoms": "Si9–O10", "group": "OH", "length_ang": 1.68, "bond_order": 0.67, "charge": -0.85, "hydrogen_bonds_accepted": 1, "angle_from_the_leaving_atom": 93}, {"atoms": "Si9–O11", "group": "OH", "length_ang": 1.649, "bond_order": 0.75, "charge": -0.91, "hydrogen_bonds_accepted": 0, "angle_from_the_leaving_atom": 97}, {"atoms": "Si9–O12", "group": "O(Si)", "length_ang": 1.653, "bond_order": 0.68, "charge": -1.02, "hydrogen_bonds_accepted": 0, "angle_from_the_leaving_atom": 98}, {"atoms": "Si9–O20", "group": "OH₂", "length_ang": 2.038, "bond_order": 0.32, "charge": -0.7, "hydrogen_bonds_accepted": 0, "angle_from_the_leaving_atom": 180}]}, {"point": "saddle 2", "what": "Between the two ends of its descents, Si9–O8 breaks, H29 moves from O13 to O8, H32 moves from O17 to O13 and H34 moves from O19 to O20.", "unstable_mode_per_cm": "497i", "that_mode_mostly_changes": ["O13–H29", "O8–H29"], "free_energy_at_25_C_kJ_per_mol": {"ωB97M-V": 72.2, "PBE0-D3(BJ)": 64.3, "r²SCAN-D4": 55.4, "LC-ωPBE-D3(BJ)": 68.0, "ωB97M-V in C-PCM": 75.1}, "energy_without_thermal_terms_by_ωB97M-V_kJ_per_mol": -9.4, "centre": "Si9", "centre's_charge": 1.89, "centre's_neighbours": [{"atoms": "Si9–O8", "group": "OH(Si), which leaves", "length_ang": 1.898, "bond_order": 0.41, "charge": -0.9, "hydrogen_bonds_accepted": 0}, {"atoms": "Si9–O10", "group": "OH", "length_ang": 1.632, "bond_order": 0.76, "charge": -0.93, "hydrogen_bonds_accepted": 0, "angle_from_the_leaving_atom": 92}, {"atoms": "Si9–O11", "group": "OH", "length_ang": 1.648, "bond_order": 0.76, "charge": -0.9, "hydrogen_bonds_accepted": 0, "angle_from_the_leaving_atom": 91}, {"atoms": "Si9–O12", "group": "O(Si)", "length_ang": 1.65, "bond_order": 0.68, "charge": -1.02, "hydrogen_bonds_accepted": 0, "angle_from_the_leaving_atom": 93}, {"atoms": "Si9–O19", "group": "OH₂", "length_ang": 1.877, "bond_order": 0.41, "charge": -0.7, "hydrogen_bonds_accepted": 0, "angle_from_the_leaving_atom": 176}], "other_changing_bonds": [{"atoms": "O8–H29", "length_ang": 1.167, "bond_order": 0.45}, {"atoms": "O13–H29", "length_ang": 1.262, "bond_order": 0.37}, {"atoms": "O17–H32", "length_ang": 1.647, "bond_order": 0.13}, {"atoms": "O19–H34", "length_ang": 1.029, "bond_order": 0.64}, {"atoms": "O20–H34", "length_ang": 1.533, "bond_order": 0.19}]}, {"point": "the products' complex", "molecules": "Si₃H₈O₁₀ + H₃PO₄ + 3 H₂O", "free_energy_at_25_C_kJ_per_mol": {"ωB97M-V": 23.0, "PBE0-D3(BJ)": 12.7, "r²SCAN-D4": 7.9, "LC-ωPBE-D3(BJ)": 22.7, "ωB97M-V in C-PCM": 22.0}, "energy_without_thermal_terms_by_ωB97M-V_kJ_per_mol": -55.0, "centre": "Si9", "centre's_charge": 1.95, "centre's_neighbours": [{"atoms": "Si9–O8", "group": "OH(Si), which leaves", "length_ang": 3.591, "bond_order": 0, "charge": -0.9, "hydrogen_bonds_accepted": 1}, {"atoms": "Si9–O10", "group": "OH", "length_ang": 1.622, "bond_order": 0.79, "charge": -0.93, "hydrogen_bonds_accepted": 0}, {"atoms": "Si9–O11", "group": "OH", "length_ang": 1.644, "bond_order": 0.72, "charge": -0.88, "hydrogen_bonds_accepted": 1}, {"atoms": "Si9–O12", "group": "O(Si)", "length_ang": 1.63, "bond_order": 0.7, "charge": -1.02, "hydrogen_bonds_accepted": 0}, {"atoms": "Si9–O19", "group": "OH", "length_ang": 1.627, "bond_order": 0.76, "charge": -0.9, "hydrogen_bonds_accepted": 1}]}], "barrier": {"at_25_C_kJ_per_mol": {"ωB97M-V": 72.2, "PBE0-D3(BJ)": 70.2, "r²SCAN-D4": 62.7, "LC-ωPBE-D3(BJ)": 68.0, "ωB97M-V in C-PCM": 75.1}, "range_over_the_methods_kJ_per_mol": 12.4, "that_range_as_percent_of_ωB97M-V's_barrier": 17, "by_ωB97M-V_it_runs": "from the separate reactants to saddle 2", "its_parts_by_ωB97M-V_kJ_per_mol": {"energy_in_a_vacuum": -81.0, "the_continuum": 71.5, "zero_point_energy": 12.0, "thermal_enthalpy": -9.2, "minus_T_times_entropy": 78.8}, "the_same_rise_by_the_structures'_B3LYP-D4_kJ_per_mol": 54.6}, "rates": [{"celsius": 25, "barrier_by_ωB97M-V_kJ_per_mol": 72.2, "log10_of_the_rate_per_second_with_1_mol_per_L_of_etchant": {"ωB97M-V": 0.1, "PBE0-D3(BJ)": 0.5, "r²SCAN-D4": 1.8, "LC-ωPBE-D3(BJ)": 0.9, "ωB97M-V in C-PCM": -0.4}, "log10_of_the_dilute_rate_constant_from_the_separate_reactants_by_ωB97M-V_L_per_mol_s": 0.1}, {"celsius": 80, "barrier_by_ωB97M-V_kJ_per_mol": 86.5, "log10_of_the_rate_per_second_with_1_mol_per_L_of_etchant": {"ωB97M-V": 0.1, "PBE0-D3(BJ)": 1.2, "r²SCAN-D4": 2.6, "LC-ωPBE-D3(BJ)": 0.7, "ωB97M-V in C-PCM": -0.4}}, {"celsius": 160, "barrier_by_ωB97M-V_kJ_per_mol": 107.4, "log10_of_the_rate_per_second_with_1_mol_per_L_of_etchant": {"ωB97M-V": 0.0, "PBE0-D3(BJ)": 1.0, "r²SCAN-D4": 2.0, "LC-ωPBE-D3(BJ)": 0.5, "ωB97M-V in C-PCM": -0.3}}], "another_path": {"mechanism": "direct: no adduct of the new group was found to lie on the path", "points": ["the reactants' complex", {"point": "saddle 3", "what": "Between the two ends of its descents, Si9–O19 forms, Si9–O8 breaks, H29 moves from O13 to O8, H32 moves from O17 to O13 and H34 moves from O19 to O20.", "unstable_mode_per_cm": "132i", "that_mode_mostly_changes": ["O8–Si9"], "free_energy_at_25_C_kJ_per_mol": {"ωB97M-V": 86.3, "PBE0-D3(BJ)": 81.9, "r²SCAN-D4": 74.5, "LC-ωPBE-D3(BJ)": 86.2, "ωB97M-V in C-PCM": 89.6}, "energy_without_thermal_terms_by_ωB97M-V_kJ_per_mol": 6.8, "centre": "Si9", "centre's_charge": 1.92, "centre's_neighbours": [{"atoms": "Si9–O8", "group": "OH(Si), which leaves", "length_ang": 2.24, "bond_order": 0.22, "charge": -0.87, "hydrogen_bonds_accepted": 0}, {"atoms": "Si9–O10", "group": "OH", "length_ang": 1.632, "bond_order": 0.77, "charge": -0.9, "hydrogen_bonds_accepted": 0, "angle_from_the_leaving_atom": 82}, {"atoms": "Si9–O11", "group": "OH", "length_ang": 1.61, "bond_order": 0.81, "charge": -0.93, "hydrogen_bonds_accepted": 0, "angle_from_the_leaving_atom": 85}, {"atoms": "Si9–O12", "group": "O(Si)", "length_ang": 1.626, "bond_order": 0.71, "charge": -1.02, "hydrogen_bonds_accepted": 0, "angle_from_the_leaving_atom": 86}, {"atoms": "Si9–O19", "group": "OH₂", "length_ang": 1.8, "bond_order": 0.48, "charge": -0.71, "hydrogen_bonds_accepted": 0, "angle_from_the_leaving_atom": 178}], "other_changing_bonds": [{"atoms": "O8–H29", "length_ang": 1.021, "bond_order": 0.65}, {"atoms": "O13–H29", "length_ang": 1.559, "bond_order": 0.17}, {"atoms": "O19–H34", "length_ang": 1.074, "bond_order": 0.57}, {"atoms": "O20–H34", "length_ang": 1.41, "bond_order": 0.26}]}, "the products' complex"], "barrier_at_25_C_kJ_per_mol": {"ωB97M-V": 86.3, "PBE0-D3(BJ)": 87.8, "r²SCAN-D4": 81.8, "LC-ωPBE-D3(BJ)": 86.2, "ωB97M-V in C-PCM": 89.6}}, "net_reaction": {"about": "That bond's reaction with the neutral reagent, between separate molecules in the continuum with no explicit water, each at 1 mol/L but for water, which is pure. Against eight measured equilibria, ωB97M-V's net reactions are 28 kJ/mol (109%) too favourable for the four in which HF replaces a borate's OH, and 6 (47%) off on average for the rest.", "smiles": "O + O[Si]1(O)O[Si](O)(O)O[Si](O)(O)O1 >> O[Si](O)(O)O[Si](O)(O)O[Si](O)(O)O", "free_energy_at_25_C_kJ_per_mol": {"ωB97M-V": 20.5, "PBE0-D3(BJ)": 18.6, "r²SCAN-D4": 15.7, "LC-ωPBE-D3(BJ)": 23.6, "CCSD(T)": 23.6, "ωB97M-V in C-PCM": 18.5}, "energy_without_thermal_terms_by_ωB97M-V_kJ_per_mol": -15.9}, "other_saddles_or_held_points": {"about": "These are the structures' own B3LYP-D4 energies, with no thermal terms, above the reactants' complex. None is on the paths above.", "list": [{"between": ["the reactants' complex", "an adduct"], "is_a_saddle": true, "energy_kJ_per_mol": 71.1, "changing_bonds_ang": ["O–H 1.15", "Si–O 1.92", "O–H 1.28", "O–H 1.66"]}, {"between": ["intermediate 1", "an adduct"], "is_a_saddle": true, "energy_kJ_per_mol": 75.2, "changing_bonds_ang": ["O–H 1.25", "O–H 1.52", "O–H 1.03", "O–H 1.17"]}, {"between": ["the products' complex", "an adduct"], "is_a_saddle": true, "energy_kJ_per_mol": 89.0, "changing_bonds_ang": ["O–Si 1.93", "O–H 1.23", "O–H 1.19"]}]}, "starts_in_the_search": 9777, "series": ["Rings of O and Si(OH)₂, in which what changes is the ring's size", "Si(OH)₂–O in the ring Si(OH)₂O(Si(OH)₂O)₂ with each etchant"], "structures_ang": {"the separate cluster": ["O -1.365 0.629 2.575", "Si -0.656 -0.377 1.513", "O -0.654 -1.864 2.163", "O 0.905 0.008 1.212", "Si 1.761 0.361 -0.142", "O 2.488 1.808 -0.048", "O 3.003 -0.659 -0.368", "O 0.673 0.294 -1.368", "Si -0.931 -0.030 -1.479", "O -1.759 1.186 -2.164", "O -1.233 -1.283 -2.465", "O -1.417 -0.318 0.061", "H -1.578 1.537 2.313", "H -1.453 -2.209 2.589", "H 1.957 2.606 0.093", "H 2.837 -1.610 -0.444", "H -1.753 2.063 -1.753", "H -0.822 -2.143 -2.287"], "the reactants' complex": ["O -3.245 2.186 1.817", "Si -2.114 1.166 1.259", "O -2.413 0.968 -0.321", "O -2.182 -0.267 2.061", "Si -1.024 -1.363 2.450", "O -1.080 -2.580 1.387", "O -1.284 -1.982 3.931", "O 0.402 -0.547 2.380", "Si 0.811 0.971 1.925", "O 1.589 1.782 3.095", "O 1.820 0.854 0.652", "O -0.585 1.720 1.502", "O 1.030 -3.450 0.129", "O -0.671 -1.632 -2.651", "P 0.303 -0.468 -2.325", "O 1.229 -0.987 -1.148", "O 1.182 -0.393 -3.612", "O -0.346 0.832 -1.959", "O 1.649 2.602 -1.313", "O -2.523 -1.925 -0.934", "O 2.979 1.452 -3.453", "H -3.352 2.310 2.772", "H -1.637 0.938 -0.952", "H -0.242 -2.954 0.970", "H -1.332 -1.387 4.695", "H 1.135 1.986 3.927", "H 1.871 1.624 0.012", "H 1.217 -2.640 -0.393", "H 1.815 -3.587 0.681", "H -1.429 -1.783 -1.958", "H 1.481 -0.309 -0.452", "H 1.906 0.333 -3.598", "H 1.457 3.543 -1.178", "H 0.801 2.175 -1.583", "H -2.083 -2.236 -0.109", "H -2.765 -0.996 -0.744", "H 2.615 2.015 -2.729", "H 3.016 2.025 -4.235"], "saddle 1": ["O -3.296 0.561 2.218", "Si -2.119 0.253 1.137", "O -2.655 0.553 -0.361", "O -1.731 -1.340 1.318", "Si -0.422 -2.049 2.033", "O 0.250 -3.138 1.026", "O -0.978 -2.832 3.346", "O 0.601 -0.844 2.400", "Si 0.774 0.760 1.930", "O 1.876 0.480 0.716", "O 1.312 1.457 3.312", "O -0.759 1.100 1.448", "O -2.373 -2.839 -1.058", "O -0.512 -2.109 -2.665", "P 0.305 -0.864 -2.222", "O 1.154 -1.358 -0.980", "O 1.281 -0.641 -3.420", "O -0.502 0.350 -1.889", "O 0.733 2.733 -1.458", "O 1.014 2.924 1.245", "O 2.586 1.570 -3.176", "H -3.727 1.429 2.223", "H -1.939 0.488 -1.049", "H 0.647 -2.758 0.215", "H -0.401 -3.446 3.824", "H 2.250 1.242 0.250", "H 1.414 0.842 4.055", "H -2.264 -2.344 -0.220", "H -3.246 -2.581 -1.394", "H -1.265 -2.398 -2.027", "H 1.496 -0.632 -0.366", "H 1.834 0.221 -3.351", "H 0.235 3.436 -1.902", "H 0.201 1.907 -1.586", "H 0.892 2.988 0.262", "H 1.866 3.345 1.437", "H 2.030 2.090 -2.545", "H 3.438 1.444 -2.728"], "intermediate 1": ["O -3.303 0.594 2.131", "Si -2.106 0.266 1.076", "O -2.624 0.541 -0.436", "O -1.728 -1.325 1.291", "Si -0.434 -2.007 2.076", "O 0.240 -3.137 1.117", "O -0.911 -2.860 3.380", "O 0.546 -0.779 2.451", "Si 0.784 0.827 1.920", "O 1.911 0.374 0.759", "O 1.301 1.451 3.356", "O -0.754 1.119 1.389", "O -2.329 -2.867 -1.048", "O -0.472 -2.140 -2.664", "P 0.363 -0.917 -2.194", "O 1.152 -1.430 -0.924", "O 1.386 -0.722 -3.360", "O -0.422 0.321 -1.897", "O 0.831 2.658 -1.361", "O 1.085 2.739 1.283", "O 2.731 1.465 -3.041", "H -3.728 1.464 2.115", "H -1.894 0.472 -1.107", "H 0.603 -2.791 0.277", "H -1.288 -2.392 4.139", "H 2.367 1.071 0.265", "H 1.349 0.794 4.066", "H -2.221 -2.357 -0.218", "H -3.204 -2.621 -1.387", "H -1.226 -2.431 -2.026", "H 1.500 -0.713 -0.295", "H 1.937 0.139 -3.287", "H 0.346 3.389 -1.775", "H 0.293 1.843 -1.538", "H 0.973 2.829 0.290", "H 1.940 3.141 1.511", "H 2.862 1.975 -3.856", "H 2.143 2.018 -2.475"], "saddle 2": ["O 2.258 -0.761 -0.642", "Si 2.235 0.308 0.586", "O 3.692 0.272 1.301", "O 1.917 1.797 -0.027", "Si 0.516 2.633 -0.094", "O 0.738 3.949 0.833", "O 0.077 3.067 -1.587", "O -0.640 1.596 0.513", "Si -0.595 0.192 1.790", "O -1.589 -0.731 0.881", "O -1.138 1.209 2.968", "O 1.033 -0.016 1.629", "O -2.721 1.734 -0.722", "O -1.070 -0.886 -4.250", "P -0.670 -0.275 -2.826", "O 0.915 -0.165 -2.920", "O -1.283 1.105 -2.811", "O -1.068 -1.197 -1.704", "O -0.664 -1.159 3.090", "O 0.019 -3.411 2.083", "O 0.677 -2.856 -0.511", "H 1.786 -1.639 -0.529", "H 3.885 0.889 2.024", "H 0.077 4.658 0.822", "H -0.372 2.383 -2.155", "H -1.445 -0.766 -0.099", "H -1.243 2.134 2.706", "H -3.355 1.054 -0.438", "H -1.677 1.658 -0.018", "H -0.758 -1.795 -4.399", "H 1.418 -0.353 -2.082", "H -2.365 1.440 -1.616", "H -0.183 -0.993 3.918", "H -0.373 -2.080 2.733", "H 0.812 -3.786 2.496", "H 0.265 -3.251 1.135", "H 0.906 -3.615 -1.069", "H -0.020 -2.345 -1.006"], "the products' complex": ["O 2.148 -0.724 -0.716", "Si 1.986 0.256 0.584", "O 3.429 0.289 1.337", "O 1.570 1.732 0.070", "Si 0.599 3.000 -0.219", "O 1.485 4.311 0.177", "O 0.193 3.108 -1.791", "O -0.785 2.881 0.650", "Si -0.695 -0.394 2.118", "O -0.784 -1.528 3.275", "O -1.119 1.067 2.740", "O 0.834 -0.337 1.557", "O -2.864 1.438 -0.509", "O -1.370 -0.967 -4.040", "P -0.797 -0.513 -2.637", "O 0.737 -0.316 -2.900", "O -1.433 0.890 -2.453", "O -1.082 -1.471 -1.526", "O -1.744 -0.631 0.896", "O 0.221 -3.786 2.210", "O 0.871 -3.028 -0.403", "H 1.832 -1.666 -0.589", "H 3.540 0.830 2.134", "H 1.088 5.191 0.101", "H -0.352 2.383 -2.165", "H -0.422 -2.415 2.996", "H -0.776 1.327 3.610", "H -2.684 0.686 0.102", "H -2.304 2.153 -0.130", "H -1.028 -1.815 -4.373", "H 1.326 -0.417 -2.089", "H -2.103 1.075 -1.631", "H -0.824 2.393 1.504", "H -1.444 -0.993 0.017", "H 1.051 -4.068 2.626", "H 0.468 -3.552 1.284", "H 1.132 -3.778 -0.958", "H 0.100 -2.610 -0.858"], "saddle 3": ["O 2.354 -0.360 0.017", "Si 1.849 0.497 1.312", "O 2.929 0.518 2.523", "O 1.632 2.053 0.872", "Si 0.362 2.824 0.177", "O 0.009 4.213 0.941", "O 0.690 3.279 -1.347", "O -0.843 1.702 0.241", "Si -1.197 -0.084 1.546", "O -2.090 0.986 2.395", "O -1.791 -0.777 0.219", "O 0.408 -0.078 1.805", "O -2.560 1.902 -1.668", "O 0.748 -0.849 -4.212", "P 0.111 -0.096 -2.945", "O 1.336 0.708 -2.287", "O -0.851 0.905 -3.495", "O -0.399 -1.119 -1.960", "O -1.541 -1.520 2.576", "O -0.500 -3.552 1.602", "O 1.108 -2.661 -0.396", "H 2.008 -1.294 -0.086", "H 3.391 -0.295 2.777", "H -0.294 4.192 1.862", "H 0.971 2.538 -1.923", "H -2.635 0.640 3.118", "H -1.273 -0.800 -0.637", "H -3.307 1.293 -1.569", "H -1.581 1.771 -0.461", "H 1.339 -1.587 -3.983", "H 1.780 0.262 -1.519", "H -2.003 1.523 -2.400", "H -1.346 -1.466 3.528", "H -1.101 -2.424 2.197", "H 0.119 -3.273 0.873", "H 0.049 -4.023 2.250", "H 1.580 -3.354 -0.881", "H 0.537 -2.191 -1.064"]}, "run_times": ["search by a learned potential (OrbMol-v2) plus a model of solvation (38 atoms): 1,438 s on 32 vCPUs (AMD EPYC).", "convergence of saddles, with the descents to their ends, by B3LYP-D4 in C-PCM water, in PySCF, 7 runs (38 atoms): 1,098 to 2,363 s each on 16 vCPUs (AMD EPYC, Intel Xeon).", "relaxation of the lowest candidates by B3LYP-D4 in C-PCM water, in PySCF, 5 runs (38 atoms): 249 to 2,285 s each on 16 vCPUs (AMD EPYC).", "vibrations by B3LYP-D4 in C-PCM water, in PySCF, 16 runs (38 atoms): 1,309 to 2,030 s each on 32 vCPUs (AMD EPYC, Intel Xeon).", "def2-TZVPD single points in PySCF, in four functionals in SMD water, and in ωB97M-V also in C-PCM and a vacuum, 11 runs (38 atoms): 1,114 to 1,451 s each on 16 vCPUs (AMD EPYC, Intel Xeon).", "search by a learned potential (OrbMol-v2) plus a model of solvation, 4 runs (18 to 21 atoms): 208 to 636 s each on 16 vCPUs (AMD EPYC, Intel Xeon).", "relaxation of the lowest candidates by B3LYP-D4 in C-PCM water, in PySCF, 4 runs (18 to 21 atoms): 146 to 318 s each on 8 vCPUs (AMD EPYC, Intel Xeon).", "vibrations by B3LYP-D4 in C-PCM water, in PySCF, 4 runs (18 to 21 atoms): 343 to 571 s each on 16 vCPUs (AMD EPYC, Intel Xeon).", "def2-TZVPD single points in PySCF, in four functionals in SMD water, and in ωB97M-V also in C-PCM and a vacuum, 5 runs (3 to 21 atoms): 18 to 960 s each on 4 vCPUs (AMD EPYC, Intel Xeon).", "search by a learned potential (OrbMol-v2) plus a model of solvation (3 atoms): 10 s on 4 vCPUs (AMD EPYC).", "relaxation of the lowest candidates by B3LYP-D4 in C-PCM water, in PySCF (3 atoms): 17 s on 4 vCPUs (AMD EPYC).", "vibrations by B3LYP-D4 in C-PCM water, in PySCF (3 atoms): 7 s on 4 vCPUs (AMD EPYC)."]}